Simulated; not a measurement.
{"formula": "RhTe6I3", "space_group": "R-3c", "property": "point defect", "of": {"defect": "F on I's site"}, "method": {"name": "DD-RSH-CAM supercell at one k-point, with the atoms held where r²SCAN+rVV10 left them after a search in PBEsol, and corrected for its size", "program": "VASP 6.6.1, with our DFT code for the band gap and the permittivities, and pydefect 0.10.1 for the correction"}, "notes": ["Charges from +2 to −2 were calculated, in a supercell of 60 atoms whose images lie 10.0 Å apart. There, at one mean-value k-point, away from Γ, VASP relaxed 19 defect structures with PBEsol, and then, with r²SCAN+rVV10, the best at each charge that the defect held. A relaxation stops, often at its first step in the second functional, once it is predicted to gain under 4 meV more in the first or 8 meV in the second, and that gain is counted. One that runs out of steps may have up to 50 meV left. The size correction (after Kumagai and Oba) uses a static permittivity of 14 to 43 by axis.", "An electron that might trap itself beside it wasn't sought. Only the nearest neighbours are listed, so longer bonds may be left out.", "The remaining notes are on the crystal's structure and ground state.", "Without spin–orbit coupling, a narrow gap in r²SCAN+rVV10 of a compound of Sb, Te, Hg or Tl can be too wide as well as too narrow.", "With spin–orbit coupling a gap in r²SCAN+rVV10 is usually too narrow, so it needn't be nearer the real one than the gap without."], "caution": "The crystal's structure or ground state is in some doubt; see the notes after the results.", "values": {"host_band_gap_eV": 1.47, "stable_charges": [0], "transition_levels": []}, "structure": {"cell": {"a": 15.436, "c": 9.989}, "sites": [["Rh", "6a", 0, 0, 0.25], ["Te", "36f", 0.0679, 0.1635, 0.095], ["I", "18e", 0.7319, 0, 0.25]], "relaxed_in": "r²SCAN+rVV10", "starting_structure": "a calculated one from the Materials Project"}, "ground_state": {"method": "r²SCAN+rVV10", "program": "our DFT code", "energy_above_hull_meV_per_atom": 0, "magnetic_order": "none"}, "notes_on_the_results": {"notes": ["VASP then ran DD-RSH-CAM on four of the defect's structures and on the perfect cell, with the atoms held. Those are the states that were stable in r²SCAN or might become so, and the hybrid hasn't tested any other charge. The valence-band top is the perfect cell's highest level, moved by r²SCAN's step from its k-point to the true top, and the gap of 1.5 eV is DD-RSH-CAM's by our DFT code. These values leave out spin–orbit coupling, which narrows the ground state's gap by 0.11 eV. DD-RSH-CAM's share of exact exchange falls from 100% at short range to 8% at long range, which is the inverse of the crystal's electronic permittivity, and is half way between at 0.4 Å. Where a band edge is made of d levels whose shell isn't full, DD-RSH-CAM's gap can be far too wide: by 1 to 3 eV in the monoxides from MnO to NiO (Liu et al., 2020, J. Phys.: Condens. Matter 32, 015502). In our tests it is 0.7 eV too wide in TiO₂, whose shell is empty, and in LiCoO₂, whose cobalt has no moment, it is 6.5 eV where HSE06 gives 4.2.", "The defect is neutral at every Fermi level, with no level found in the gap. No positive state was found to be stable in the gap (though the crossing (+2/0) lies only 0.06 eV inside the valence band). No negative state was found to be stable in the gap (though the crossing (0/−2) lies only 0.02 eV inside the conduction band).", "Counting from the valence-band top, the study from r²SCAN+rVV10's energies, in HSE06's gap of 1.4 eV, has (0/−2) at 1.41 eV. That puts (0/−2) 0.02 eV below HSE06's conduction-band bottom.", "At a charge of 0, it has 2 Te at 2.34 Å, where I had 2 Te at 3.09 Å and 2 I at 3.76 Å (of which 2 I are now 4.04 to 4.09 Å away), and lies 0.9 Å off the site.", "The remaining notes are on the crystal's structure and ground state.", "The ground state's band edges weren't searched for again with spin–orbit coupling, so its gap with that may be too wide."], "on_the_method": {"known_error": "This sort of defect wasn't checked systematically, but donors' levels deeper than 0.1 eV were 0.4 eV from measured ones on average, and anion vacancies' 0.2 eV."}}, "run_times": {"this_property": ["Our DFT code, r²SCAN DFPT permittivity and Born charges with their ground state (20 atoms, 32 k-points, 250-point k-mesh for the density and further k-points of its own for the field's response): 9.3 min on 16 vCPUs (Intel Xeon).", "Our DFT code, RPA@r²SCAN dielectric matrix at one q-point with its ground state (20 atoms, 1 k-point, 2,866 empty bands, 100 eV screening cutoff): 2.4 min on 16 vCPUs (Intel Xeon).", "Our DFT code, DD-RSH-CAM single point (20 atoms, 3×3×3 k-mesh): 2.8 min on 32 vCPUs (Intel Xeon).", "Our DFT code, DD-RSH-CAM's screened stand-in single point with band energies (20 atoms, 3×3×3 k-mesh, bands at 5 k-points): 6.2 min on 32 vCPUs (Intel Xeon).", "Our DFT code, r²SCAN single point, 2 runs (20 atoms): 26 s (3×3×3 k-mesh) and 47 s (4×4×4 k-mesh) on 4 vCPUs (AMD EPYC).", "Our DFT code, r²SCAN single point with band energies, 2 runs (20 atoms, 3×3×3 k-mesh): 15 s (bands at 25 k-points) and 18 s (bands at 37 k-points) on 16 vCPUs (AMD EPYC).", "Our DFT code, r²SCAN single point with band energies (20 atoms, 3×3×3 k-mesh, bands at 4 k-points): 22 s on 4 vCPUs (Intel Xeon).", "Our DFT code, HSE06 single point with band energies (20 atoms, 3×3×3 k-mesh, bands at 5 k-points): 4.5 min on 32 vCPUs (Intel Xeon).", "Our DFT code, r²SCAN DFPT Γ-point phonons, permittivity and Born charges with their ground state (20 atoms, 32 k-points, 250-point k-mesh for the density and further k-points of its own for the field's response): 5.4 min on 16 vCPUs (AMD EPYC).", "pydefect, finite-size charge corrections, 22 runs: 2 to 4 s each on 4 vCPUs, summing to 56 s.", "Its runs, timed or not, include those on the perfect crystal, and the semilocal search for the defect's structures."]}}